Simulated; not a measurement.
{"formula": "Pd3VS4", "space_group": "P-43m", "property": "orbital make-up of the electronic states", "method": {"name": "r²SCAN, with Löwdin's projections of the states", "program": "our DFT code", "known_error": "In our tests on 61 crystals, our DFT code and VASP agreed within 0.05 eV on a centre and 1 point on a share nine times in ten, but another choice of orbitals often changes a share by 10 to 60% of itself, and typically moves a centre by 0.1 eV, or by 0.3 for an early metal's d and 0.7 for a metal's p."}, "notes": ["Our DFT code projects the states on free atoms' orbitals, made orthogonal by Löwdin's method, and our own script averages over energy, so counts and shares are approximate.", "A shell's centre is the mean energy of the middle 80% of its filled states, over all its element's atoms, and its marks are the means around their 10% and 90% points. Its count includes its share of the bonds, so a formally empty shell has one too.", "Energies are from the Fermi level, and states are counted down to −12 eV, or −17 for V 3d and S 3p. A shell may have gaps between its marks, so its centre is a mean and needn't be a level. Weight in a distant band can pull a mark far out, and the centre too.", "Densities of states are of both spins, and are converged to about 5%, except beside narrow peaks and in dips. Those at the Fermi level are averaged over about 0.1 eV, so beside a steep edge they take in its tail.", "The rest of the states lies in shells that aren't named, such as most elements' outer s, or in no orbital, as between the atoms. Most metals' empty p shells aren't projected on, so their neighbours' counts and shares take in part of that weight."], "values": {"filled_shells": {"Pd 4d": {"electrons_per_atom": 9.0, "centre_eV": -3.1, "lower_mark_eV": -5.5, "upper_mark_eV": -1.1}, "V 3d": {"electrons_per_atom": 4.0, "centre_eV": -2.89, "lower_mark_eV": -6.9, "upper_mark_eV": -0.9}, "S 3p": {"electrons_per_atom": 4.4, "centre_eV": -4.35, "lower_mark_eV": -5.9, "upper_mark_eV": -1.1}}, "states_at_the_fermi_level_per_eV_per_atom": 1.27, "mean_states_per_eV_per_atom_in_ranges_from_the_fermi_level": {"−1.5 to 0 eV": 0.6, "−0.3 to 0 eV": 0.85, "0 to 0.3 eV": 0.8, "0 to 1.5 eV": 0.25}, "shares_at_the_fermi_level_percent": {"Pd 4d": 42, "S 3p": 42, "V 3d": 12, "the rest": 4}, "states_at_the_fermi_level_per_eV_per_atom_of_its_element": {"Pd 4d": 1.43, "V 3d": 1.18, "S 3p": 1.06}}, "structure": {"cell": {"a": 5.658}, "sites": [["Pd", "3c", 0, 0.5, 0.5], ["V", "1b", 0.5, 0.5, 0.5], ["S", "4e", 0.2748, 0.2748, 0.2748]], "relaxed_in": "r²SCAN", "starting_structure": "a calculated one from the Alexandria database"}, "ground_state": {"method": "r²SCAN", "program": "our DFT code", "energy_above_hull_meV_per_atom": 135, "magnetic_order": "none"}, "notes_on_the_results": {"notes": ["Within 1.5 eV of the Fermi level the density of states, per eV and atom and averaged over about 0.1 eV, is highest (1.27) at the Fermi level. It stays above half of that from −0.18 to +0.18 eV. Unaveraged, it is under 0.002, as in a gap or a very light band, from about +0.88 to +1.58 eV."]}, "run_times": {"this_property": ["Our DFT code, r²SCAN single point with density of states (8 atoms, 7×7×7 k-mesh, 12×12×12 k-mesh for the density of states): 34 s on 4 vCPUs (AMD EPYC)."]}}